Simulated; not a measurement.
{"formula": "Cs3KAg2H6", "space_group": "P-3m1", "property": "electric field gradients and quadrupole couplings", "method": {"name": "r²SCAN+rVV10", "program": "dft", "known_error": "In our tests on 74 crystals, 83 quadrupole couplings of various elements lay typically 10% from the measured ones, and within 25% four times in five, though small ones can be far off."}, "notes": ["The gradients are for atoms at rest. Vzz is the tensor's principal value of largest size. A coupling is the size of eQVzz/h, for the isotope's tabulated quadrupole moment Q (Stone, IAEA, INDC(NDS)-0833, 2021). A site's number counts its element's sites in the structure's order.", "Our tests had no ²H.", "The remaining notes are on the crystal's structure and ground state.", "The gap in r²SCAN+rVV10 is typically 20 to 30% too narrow, by our tests."], "values": {"sites": {"Cs1": {"Vzz_1e21_V_per_m2": -4.1, "asymmetry": 0.0, "isotope": "133Cs", "quadrupole_coupling_size_MHz": 0.34, "highest_NQR_line_MHz": 0.073}, "Cs2": {"Vzz_1e21_V_per_m2": 10.9, "asymmetry": 0.0, "isotope": "133Cs", "quadrupole_coupling_size_MHz": 0.907, "highest_NQR_line_MHz": 0.194}, "K": {"Vzz_1e21_V_per_m2": 0.47, "asymmetry": 0.0, "Vzz_axis": "along c", "isotope": "39K", "quadrupole_coupling_size_MHz": 0.691, "highest_NQR_line_MHz": 0.345}, "Ag": {"Vzz_1e21_V_per_m2": 36.2, "asymmetry": 0.0}, "H": {"Vzz_1e21_V_per_m2": 0.65, "asymmetry": 0.16, "isotope": "2H", "quadrupole_coupling_size_MHz": 0.045, "highest_NQR_line_MHz": 0.036}}}, "structure": {"cell": {"a": 6.695, "c": 7.516}, "sites": [["Cs", "1a", 0, 0, 0], ["Cs", "2d", "1/3", "2/3", 0.2759], ["K", "1b", 0, 0, 0.5], ["Ag", "2d", "1/3", "2/3", 0.7287], ["H", "6i", 0.1809, 0.8191, 0.7227]], "relaxed_in": "r²SCAN+rVV10", "starting_structure": "a calculated one from the Alexandria database"}, "ground_state": {"method": "r²SCAN+rVV10", "program": "dft", "energy_above_hull_meV_per_atom": 21, "magnetic_order": "none"}, "run_times": {"this_property": ["r²SCAN+rVV10 single point with electric field gradients (12 atoms, 144 k-points): 15 s on 4 vCPUs (Intel Xeon)."]}}